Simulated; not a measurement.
{"formula": "RhPtGa2", "space_group": "P4/mmm", "property": "orbital make-up of the electronic states", "method": {"name": "r²SCAN, with Löwdin's projections of the states", "program": "our DFT code", "known_error": "In our tests on 61 crystals, our DFT code and VASP agreed within 0.05 eV on a centre and 1 point on a share nine times in ten, but another choice of orbitals often changes a share by 10 to 60% of itself, and typically moves a centre by 0.1 eV, or by 0.3 for an early metal's d and 0.7 for a metal's p."}, "notes": ["Our DFT code projects the states on free atoms' orbitals, made orthogonal by Löwdin's method, and our own script averages over energy, so counts and shares are approximate.", "A shell's centre is the mean energy of the middle 80% of its filled states, over all its element's atoms, and its marks are the means around their 10% and 90% points. Its count includes its share of the bonds, so a formally empty shell has one too.", "Energies are from the Fermi level, and states are counted down to −12 eV, or −17 for Ga 4s and Ga 4p. A shell may have gaps between its marks, so its centre is a mean and needn't be a level. Weight in a distant band can pull a mark far out, and the centre too.", "Densities of states are of both spins, and are converged to about 5%, except beside narrow peaks and in dips. Those at the Fermi level are averaged over about 0.1 eV, so beside a steep edge they take in its tail.", "The rest of the states lies in shells that aren't named, such as most elements' outer s, or in no orbital, as between the atoms. Most metals' empty p shells aren't projected on, so their neighbours' counts and shares take in part of that weight.", "These states are calculated without spin–orbit coupling, which would split Pt 5d."], "structure": {"cell": {"a": 4.049, "c": 3.459}, "sites": [["Rh", "1a", 0, 0, 0], ["Pt", "1c", 0.5, 0.5, 0], ["Ga", "2e", 0, 0.5, 0.5]], "relaxed_in": "r²SCAN", "starting_structure": "a calculated one from the Alexandria database"}, "values": {"filled_shells": {"Rh 4d": {"electrons_per_atom": 8.4, "centre_eV": -3.02, "lower_mark_eV": -5.8, "upper_mark_eV": -1.4}, "Pt 5d": {"electrons_per_atom": 9.0, "centre_eV": -4.29, "lower_mark_eV": -6.6, "upper_mark_eV": -2.2}, "Ga 4s": {"electrons_per_atom": 1.0, "centre_eV": -8.12, "lower_mark_eV": -10.8, "upper_mark_eV": -2.7}, "Ga 4p": {"electrons_per_atom": 2.1, "centre_eV": -5.16, "lower_mark_eV": -9.4, "upper_mark_eV": -1.5}}, "states_at_the_fermi_level_per_eV_per_atom": 0.3, "mean_states_per_eV_per_atom_in_ranges_from_the_fermi_level": {"−1.5 to 0 eV": 0.31, "−0.3 to 0 eV": 0.3, "0 to 0.3 eV": 0.3, "0 to 1.5 eV": 0.4}, "shares_at_the_fermi_level_percent": {"Rh 4d": 33, "Ga 4p": 25, "Ga 4s": 19, "Pt 5d": 16, "the rest": 6}, "states_at_the_fermi_level_per_eV_per_atom_of_its_element": {"Rh 4d": 0.4, "Pt 5d": 0.19, "Ga 4s": 0.12, "Ga 4p": 0.15}}, "ground_state": {"method": "r²SCAN", "program": "our DFT code", "energy_above_hull_meV_per_atom": 91, "magnetic_order": "none"}, "repeats": [{"of": "the analysis of the shells", "report": ["Our own script projected VASP's r²SCAN states of our DFT code's structure on free atoms' orbitals, made orthogonal by Löwdin's method, so counts and shares are approximate.", "Filled states per atom, of the shells that this analysis covers, with their centre, and in brackets their mean energies around the 10% and the 90% mark: Rh 4d, 8.4 electrons at −3.02 eV (−5.75 to −1.35); Pt 5d, 9.0 electrons at −4.28 eV (−6.56 to −2.20); Ga 4s, 1.0 electrons at −8.09 eV (−10.82 to −2.63); Ga 4p, 2.1 electrons at −5.16 eV (−9.36 to −1.54).", "Energies are from the Fermi level, and states are counted down to −12 eV, or −17 for Ga 4s and Ga 4p. A shell may have gaps between its marks, and a little weight in a distant band can pull either one far out."]}, {"of": "the analysis of the Fermi level", "report": ["Our own script projected VASP's r²SCAN states of our DFT code's structure on free atoms' orbitals, made orthogonal by Löwdin's method, so counts and shares are approximate.", "States at the Fermi level, per eV and per atom of each element: Rh 4d 0.428, Pt 5d 0.197, Ga 4s 0.124 and Ga 4p 0.160. So the states there are 34% Rh 4d, 15% Pt 5d, 20% Ga 4s, 25% Ga 4p and 6% in other orbitals.", "All the states, of both spins, per eV and atom: 0.318 at the Fermi level. Below it they average 0.306 over 0.3 eV and 0.311 over 1.5 eV, and above it 0.299 and 0.396.", "Within 1.5 eV of the Fermi level, and averaged over about 0.1 eV, that density is highest (0.63) at +0.55 eV, and stays above half of that from +0.33 to +1.23 eV. It is lowest (0.24) at −0.55 eV."]}], "notes_on_the_results": {"notes": ["Within 1.5 eV of the Fermi level the density of states, per eV and atom and averaged over about 0.1 eV, is highest (0.63) at +0.55 eV. It stays above half of that from +0.33 to +1.28 eV. Within 1.5 eV of the Fermi level it is lowest (0.24) at −0.55 eV."]}, "run_times": {"this_property": ["Our DFT code, r²SCAN single point with density of states (4 atoms, 810 k-points, 4,864-point k-mesh for the density of states): 13 s on 4 vCPUs (AMD EPYC)."]}}